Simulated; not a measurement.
{"formula": "Y6Co2Sn", "space_group": "Immm", "property": "electric field gradients and quadrupole couplings", "method": {"name": "r²SCAN", "program": "dft", "known_error": "In our tests on 74 crystals, none a known magnet or with a U, 83 quadrupole couplings lay typically 10% from the measured ones, but small ones can be far off, and in four salts with nearly degenerate d orbitals Fe's Mössbauer splittings were mostly 1.6 to 3 times too large."}, "notes": ["The gradients are for atoms at rest. Vzz is the tensor's principal value of largest size. A coupling is the size of eQVzz/h, for the isotope's tabulated quadrupole moment Q (Stone, IAEA, INDC(NDS)-0833, 2021). A site's number counts its element's sites in the structure's order.", "Spin–orbit coupling is left out, which can move the gradients at and beside Sn. In our tests it moved some heavy elements' by next to nothing, and Bi's in Bi₂Se₃ by over half.", "The gradients are those of the magnetic state, whose order, uneven filling of the orbitals or slight distortion can give a site a gradient or an asymmetry that the structure's symmetry forbids. Where it makes a site's atoms differ, the largest is given. An NQR line leaves out the hyperfine field of that order, which would split it.", "The remaining notes are on the crystal's structure and ground state.", "r²SCAN puts the magnetic metals Cr, Fe and Co too low in energy beside many of their compounds, so one that has been made can seem unstable, most of all where that element is among its competing phases.", "r²SCAN can give a metal moments that are too large, or that the real one lacks, and can choose the wrong order."], "caution": "The crystal's structure or ground state is in some doubt; see the notes after the results.", "structure": {"cell": {"a": 9.587, "b": 9.708, "c": 9.965}, "sites": [["Y", "8l", 0, 0.2864, 0.228], ["Y", "8m", 0.1985, 0, 0.1839], ["Y", "8n", 0.2876, 0.3159, 0], ["Co", "4g", 0, 0.1147, 0], ["Co", "4i", 0, 0, 0.3912], ["Sn", "2b", 0, 0.5, 0.5], ["Sn", "2d", 0.5, 0, 0.5]], "relaxed_in": "r²SCAN", "starting_structure": "a calculated one from the Materials Project"}, "values": {"sites": {"Y1": {"Vzz_1e21_V_per_m2": 3.63, "asymmetry": 0.75}, "Y2": {"Vzz_1e21_V_per_m2": 3.11, "asymmetry": 0.25}, "Y3": {"Vzz_1e21_V_per_m2": -8.59, "asymmetry": 0.47}, "Co1": {"Vzz_1e21_V_per_m2": -4.24, "asymmetry": 0.6, "Vzz_axis": "along a", "isotope": "59Co", "quadrupole_coupling_size_MHz": 43.1, "highest_NQR_line_MHz": 8.88}, "Co2": {"Vzz_1e21_V_per_m2": 6.05, "asymmetry": 0.55, "Vzz_axis": "along c (towards a neighbouring Co)", "isotope": "59Co", "quadrupole_coupling_size_MHz": 61.4, "highest_NQR_line_MHz": 12.7}, "Sn1": {"Vzz_1e21_V_per_m2": 5.98, "asymmetry": 0.4}, "Sn2": {"Vzz_1e21_V_per_m2": -2.7, "asymmetry": 0.52}}}, "ground_state": {"method": "r²SCAN", "program": "dft", "energy_above_hull_meV_per_atom": 33, "magnetic_order": "ferrimagnetic", "kind_of_order_is_decided_in_this_method": false}, "notes_on_the_results": {"notes": ["By Löwdin's projections, Co1's d orbitals hold 7.91 electrons, and dxy + dx²−y² − (dxz + dyz)/2 − dz² is −0.07, with z along the axis of Vzz; Co2's d orbitals hold 7.91 electrons, and dxy + dx²−y² − (dxz + dyz)/2 − dz² is +0.14, with z along the axis of Vzz. These counts move charge from anions to cations, so they compare only between sites with like neighbours, and to about 0.03 electron. A positive imbalance makes Vzz more positive, but uneven p orbitals, which aren't counted, often outweigh it.", "At Y1, Y2, Y3, Sn1 and Sn2, a coarser mesh of k-points may change the gradient by up to a quarter, or by 0.04 × 10²¹ V/m² where it is small.", "The remaining notes are on the crystal's structure and ground state.", "The magnetic order is undecided, since the lowest states are too close to rank with confidence."]}, "run_times": {"this_property": ["r²SCAN single point with electric field gradients, 2 runs (18 atoms, spin-polarised): 36 s (192 k-points) and 77 s (500 k-points) on 16 vCPUs (AMD EPYC).", "r²SCAN single point (18 atoms, 192 k-points, spin-polarised): 47 s on 16 vCPUs (AMD EPYC).", "Together these used 43 vCPU-minutes."]}}